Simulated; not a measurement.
{"formula": "Lu(IO3)F2", "space_group": "C2", "property": "spin–orbit splittings at the band edges", "method": {"name": "r²SCAN with spin–orbit coupling", "program": "dft", "known_error": "In our tests on 11 semiconductors with no atom heavier than tellurium, r²SCAN's split-off energies were typically 5% under the measured ones (in Carrier and Wei, arXiv:cond-mat/0403409), while its gaps are usually too narrow, and its spin splittings have had only one test against measurement (Sakano et al., arXiv:1205.3005)."}, "notes": ["The bands, and so the gap, were made self-consistent with spin–orbit coupling, with no atom moved.", "r²SCAN puts lutetium's filled 4f level too high, so it may form the valence top here or mix into it, where a real crystal's doesn't.", "Coordinates of k are in the reciprocal axes of the conventional cell.", "The remaining notes are on the crystal's structure and ground state.", "The gap in r²SCAN is typically 20 to 30% too narrow, by our tests.", "With spin–orbit coupling a gap in r²SCAN is usually too narrow, so it needn't be nearer the real one than the gap without."], "structure": {"cell": {"a": 12.259, "b": 5.258, "c": 5.794, "beta": 101.26}, "sites": [["Lu", "4c", 0.1128, 0, 0.3415], ["I", "4c", 0.1325, 0.462, 0.8621], ["O", "4c", 0.0821, 0.1832, 0.6838], ["O", "4c", 0.1043, 0.3691, 0.1456], ["O", "4c", 0.2208, 0.8762, 0.0862], ["F", "2a", 0, 0.868, 0], ["F", "2b", 0, 0.7564, 0.5], ["F", "4c", 0.22, 0.6936, 0.5346]], "relaxed_in": "r²SCAN", "starting_structure": "a guess, made by putting other elements into another crystal's structure, and relaxing or resizing it with learned potentials"}, "values": {"r²SCAN_gap_without_the_coupling_eV": 4.36, "r²SCAN_gap_with_the_coupling_eV": 4.23, "valence_top_at": "Γ", "conduction_bottom_at": "near k = (0.99, 0.13, −0.49)", "valence_spin_splitting_meV": 0, "valence_spin_splitting_coefficient_α_eV_Å": 0.07, "conduction_spin_splitting_meV": 130, "conduction_spin_splitting_coefficient_α_eV_Å": 0.45}, "ground_state": {"method": "r²SCAN", "program": "dft", "energy_above_hull_meV_per_atom": 3, "magnetic_order": "none"}, "notes_on_the_results": {"notes": ["Without the coupling, neither edge is a threefold level that lies clear of the other bands, so no split-off energy is given.", "Spins at the valence edge: the band's two branches lie within 1 meV of each other. Near Γ they part by 2αk, with a linear coefficient α of 0.07 eV Å along [1 0 2] and next to nothing across it. The spins keep mostly to one axis, along [2 0 −3]. Their component along it makes up 97% of their squared length, with each direction of k weighted by its splitting squared. Rashba's pattern makes up 54% of the spins' squared length, with the same weights.", "Spins at the conduction edge: the band's two branches lie 129 meV apart. The edge lies 0.150 Å⁻¹ from the zone-boundary point k = (1, 0, −0.5), where time reversal makes them meet, and 34 meV lower than the band there. Near that point they part by 2αk, with a linear coefficient α of 0.45 eV Å along [0 1 0], 0.14 roughly along [1 0 0], and 0.09 at right angles to both. The spins point towards the point or away from it, in a radial pattern. Their component along any one axis makes up at most 89% of their squared length, with each direction of k weighted by its splitting squared. Rashba's pattern makes up 2% of the spins' squared length, with the same weights."]}, "run_times": {"this_property": ["r²SCAN+SOC single point with band energies (14 atoms, 50 k-points, with a search for the band edges over many further k-points): 63 s on 16 vCPUs (Intel Xeon)."]}}